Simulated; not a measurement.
{"formula": "ZrVO4", "space_group": "P2/c", "property": "core-level binding energy in X-ray photoemission", "of": {"line": "Zr 3d5/2"}, "method": {"name": "r²SCAN+U (U = 1 eV on V) without the valence electrons' spin–orbit coupling, with a core electron taken out of one atom in a supercell of 96 atoms, and the valence electrons relaxed (ΔSCF)", "program": "dft", "known_error": "We have set no line with a U against a measurement. Without one, r²SCAN's own energies in crystals with a gap were usually too high, by up to 1.3 eV for a 1s line and 3.8 for others."}, "notes": ["The spins were started in the crystal's antiferromagnetic order.", "Counted from the valence band's top, an energy tells as much of that top as of the atom's charge, and a spectrum that is counted from the Fermi level would lie higher.", "The energies are the calculation's own, with no measured line to set their scale. In the supercell, the DFT code's search for a lower state of the electrons was off. Satellites, vibrations and surfaces are left out.", "The remaining notes are on the crystal's structure and ground state.", "r²SCAN+U can choose the wrong magnetic order, or give one to a crystal that really has none.", "A U can give moments to a compound with one d electron that really has none, as it does the metal SrVO₃, and VO₂, whose ions really pair."], "structure": {"cell": {"a": 4.865, "b": 5.153, "c": 5.022, "beta": 97}, "sites": [["Zr", "2e", 0, 0.2387, 0.25], ["V", "2f", 0.5, 0.6963, 0.25], ["O", "4g", 0.2377, 0.0811, 0.5958], ["O", "4g", 0.2548, 0.4345, 0.9836]], "relaxed_in": "r²SCAN+U (U = 1 eV on V)", "starting_structure": "a calculated one from the Alexandria database"}, "values": {"binding_energy_from_the_valence_band_top_eV": 181.33, "counted_from": "the valence band's top"}, "ground_state": {"method": "r²SCAN+U", "program": "dft", "energy_above_hull_meV_per_atom": 5, "magnetic_order": "antiferromagnetic"}, "notes_on_the_results": {"notes": ["The same calculation in plain r²SCAN gives 181.76 eV.", "The hole leaves the supercell charged. The DFT code adds 0.31 eV for its periodic images, with the electrons' permittivity of 6.3 to 7.3 that it gives in PBEsol+U."]}, "run_times": {"this_property": ["r²SCAN+U single point (24 atoms, 32 k-points, spin-polarised): 18 s on 4 vCPUs (AMD EPYC).", "PBEsol+U DFPT permittivity and Born charges with their ground state (24 atoms, 80 k-points, further k-points of its own for the field's response, spin-polarised): 80 s on 16 vCPUs (AMD EPYC).", "pydefect, image-charge correction: 2 s on 4 vCPUs (AMD EPYC).", "r²SCAN+U ΔSCF core-level binding energy from a ground state and a core-hole run (96 atoms, 8 k-points, spin-polarised): 6.2 min on 16 vCPUs (Intel Xeon).", "r²SCAN single point (24 atoms, 32 k-points, spin-polarised): 32 s on 4 vCPUs (AMD EPYC).", "r²SCAN ΔSCF core-level binding energy from a ground state and a core-hole run (96 atoms, 8 k-points, spin-polarised): 4.1 min on 16 vCPUs (AMD EPYC).", "Together these used 3.1 vCPU-hours."]}}